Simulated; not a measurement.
{"formula": "RuSbTe", "space_group": "Pmn2_1", "property": "relaxed structure and formation energy", "method": {"name": "r²SCAN", "program": "dft", "known_error": "On compounds other than oxides and halides in our tests, it missed measured formation enthalpies by 0.06 eV per atom and volumes by 1.6% on average. Its competing phases and elements may have used any of our builds. Put on one zero, their energies agreed within 0.13 meV per atom in nine of ten, but about one magnetic run in fifty ended in another state."}, "notes": ["A learned potential took the relaxation's first steps, and DFT finished it. No distortion of lower symmetry was looked for, except any that an order of spins or orbitals brings, so the crystal may be unstable against one.", "The values with spin–orbit coupling rest on a further run, with no atom moved. All the others leave it out.", "The hull is built from a list of measured and predicted phases of these elements, in the same method. Most of those were relaxed by a learned potential and then loosely by DFT, which in a few left the potential's cell as it was.", "In our tests the cohesive energies of 22 transition metals missed by 0.4 eV per atom on average, and a compound carries its elements' errors in proportion.", "The states at the Fermi level are averaged over about 0.1 eV.", "The formation energy is relative to hcp Ru, rhombohedral Sb and trigonal Te."], "caution": "Some of these results are doubtful; see the notes after them.", "structure": {"cell": {"a": 3.675, "b": 6.573, "c": 5.613}, "sites": [["Ru", "2a", 0, 0.2466, 0], ["Sb", "2a", 0, 0.6041, 0.2054], ["Te", "2a", 0, 0.883, 0.802]], "relaxed_in": "r²SCAN", "before_relaxation": {"source": "a calculated one from the Open Quantum Materials Database", "space_group": "Pmn2_1", "cell": {"a": 3.671, "b": 6.607, "c": 5.646}, "sites": [["Ru", "2a", 0, 0.2465, 0], ["Sb", "2a", 0, 0.6031, 0.2054], ["Te", "2a", 0, 0.8839, 0.8033]]}}, "values": {"formation_energy_eV_per_atom": -0.287, "energy_above_hull_meV_per_atom": 92, "cohesive_energy_eV_per_atom": 3.99, "band_gap_eV": 0.0, "states_at_fermi_level_per_eV_per_atom": 0.48, "unenhanced_sommerfeld_coefficient_mJ_per_K2_per_mol_of_atoms": 1.12, "density_g_per_cm3": 8.58, "volume_Å3_per_atom": 22.6, "magnetic_order": "none", "formation_energy_with_spin_orbit_eV_per_atom": -0.281, "band_gap_with_spin_orbit_eV": 0.0, "states_at_fermi_level_with_spin_orbit_per_eV_per_atom": 0.48, "dimensions_of_bonding": 3, "is_polar": true, "nearest_neighbours_Å": {"Ru–Sb": 2.62, "Ru–Te": 2.64}, "neighbours": {"Ru": "3 Sb (1 at 2.62 and 2 at 2.66 Å) and 3 Te at 2.64 Å", "Sb": "3 Ru (1 at 2.62 and 2 at 2.66 Å) and 1 Te at 2.91 Å [3 more Te at 3.73 to 3.82 Å]", "Te": "3 Ru at 2.64 Å and 1 Sb at 2.91 Å"}, "shortest_distances_of_other_pairs_Å": {"Sb–Sb": 3.62, "Ru–Ru": 3.67}, "lowest_mixture_of_other_formulas": [{"formula": "RuSb2", "space_group": "Pnnm", "share_of_atoms": 0.5, "formation_energy_eV_per_atom": -0.286, "structure_is_from": "the Materials Project"}, {"formula": "RuTe2", "space_group": "Pnnm", "share_of_atoms": 0.5, "formation_energy_eV_per_atom": -0.398, "structure_is_from": "the Materials Project"}], "energy_above_that_mixture_meV_per_atom": 55}, "measured": ["Measured on RuSbTe (P21/c): band gap 0.5 eV (thermal gap, from data above 500 K, resistivity vs temperature).", "Measured on RuSbTe (P21/c): band gap 0.5 eV.", "Measured on RuSbTe (arsenopyrite type, P21/c): density 8.87 g/cm³ (298 K, X-ray density)."], "notes_on_the_results": {"notes": ["Through its 3 Te, Ru shares corners with 6 Ru (Ru–Te–Ru 88 to 124°). That count leaves out Sb.", "The crystal lies 92 meV per atom above another structure of this formula, one from our own calculations in space group P2_1/c. That structure has a formation energy of −0.379 eV per atom and 22.4 Å³ per atom, and is listed with 12 atoms in its primitive cell. On its own mesh of k-points, that structure's gap is 1.0 eV in r²SCAN.", "Another structure of this formula, one from the Materials Project in space group P2_1/c, lies 74 meV per atom below the crystal.", "No lower state came from starting with parallel or opposed spins."]}, "run_times": {"relaxation_and_ground_state": ["The learned potential PET-MAD, first guess at the structure, which DFT may not use (6 atoms): 19 s on 4 vCPUs (AMD EPYC).", "r²SCAN single point, 11 runs: from 5 s (6 atoms, 224 k-points, light settings) to 15 s (12 atoms, 112 k-points, spin-polarised, light settings) on 4 vCPUs (AMD EPYC), summing to 2.0 min.", "r²SCAN single point, 2 runs (12 atoms, spin-polarised, light settings): 10 s (135 k-points) and 14 s (120 k-points) on 16 vCPUs (AMD EPYC).", "r²SCAN relaxation (6 atoms, 280 k-points, 7 steps): 30 s on 4 vCPUs (AMD EPYC).", "r²SCAN single point with band energies (6 atoms, 320 k-points, bands at 282 k-points): 10 s on 16 vCPUs (AMD EPYC).", "r²SCAN single point with density of states (6 atoms, 160 k-points, 1,280-point k-mesh for the density of states): 10 s on 4 vCPUs (AMD EPYC).", "r²SCAN+SOC single point with density of states (6 atoms, 160 k-points, 1,280-point k-mesh for the density of states): 27 s on 16 vCPUs (AMD EPYC).", "Together these used 28 vCPU-minutes."]}}